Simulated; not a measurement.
{"formula": "MoB2", "space_group": "P6/mmm", "property": "relaxed structure and formation energy", "method": {"name": "r²SCAN", "program": "dft", "known_error": "On alloys and other crystals with few anions or none in our tests, it missed measured formation enthalpies by 0.05 eV per atom and volumes by 1.5% on average."}, "notes": ["A learned potential took the relaxation's first steps, and DFT finished it. No distortion of lower symmetry was looked for, except any that an order of spins or orbitals brings, so the crystal may be unstable against one.", "The hull is built from a list of measured and predicted phases of these elements, in the same method. Most of those were relaxed by a learned potential and then loosely by DFT, which in a few left the potential's cell as it was.", "In our tests the cohesive energies of 22 transition metals missed by 0.4 eV per atom on average, and a compound carries its elements' errors in proportion.", "The states at the Fermi level are averaged over about 0.1 eV.", "The formation energy is relative to bcc Mo and α-rhombohedral B.", "A real form can lie above another if it is made at high pressure or temperature. DFT can also misrank two forms, as r²SCAN puts rutile above anatase, and hcp Co above bcc."], "values": {"formation_energy_eV_per_atom": -0.272, "energy_above_hull_meV_per_atom": 178, "cohesive_energy_eV_per_atom": 6.28, "band_gap_eV": 0.0, "states_at_fermi_level_per_eV_per_atom": 0.49, "unenhanced_sommerfeld_coefficient_mJ_per_K2_per_mol_of_atoms": 1.15, "density_g_per_cm3": 7.45, "volume_Å3_per_atom": 8.73, "magnetic_order": "none", "dimensions_of_bonding": 3, "is_polar": false, "nearest_neighbours_Å": {"B–B": 1.74, "Mo–B": 2.41}, "neighbours": {"Mo": "12 B at 2.41 Å and 8 Mo (6 at 3.02 and 2 at 3.32 Å)", "B": "3 B at 1.74 Å and 6 Mo at 2.41 Å"}, "lowest_mixture_of_other_formulas": [{"formula": "MoB3", "space_group": "R-3m", "share_of_atoms": 0.667, "formation_energy_eV_per_atom": -0.335, "structure_is_from": "the Materials Project"}, {"formula": "MoB", "space_group": "I4_1/amd", "share_of_atoms": 0.333, "formation_energy_eV_per_atom": -0.525, "structure_is_from": "the Materials Project"}], "energy_above_that_mixture_meV_per_atom": 127}, "measured": ["The measured bulk modulus is 317 GPa, compressed beyond the pressure medium's hydrostatic limit, by x-ray diffraction under pressure, on a powder (Tao et al., RSC Advances, 2014).", "The measured hardness is 15.2 GPa, a Vickers hardness, by indentation, on a sample synthesised at high pressure (Tao et al., RSC Advances, 2013).", "Measured on MoB2 (phase not stated): Sommerfeld coefficient 1.13 mJ/(K²·mol of atoms).", "Measured: band gap 0 eV (hexagonal, metallic, no gap).", "Measured: cohesive energy 6.55 eV per atom (hexagonal, atomization energy from thermochemical data at 298 K).", "Measured: density 7.8 g/cm³ (hexagonal).", "Measured: density 7.78 g/cm³ (AlB2 type, X-ray density).", "Measured: density 7780 kg/m³ (AlB2 type).", "Measured: formation enthalpy -96.3 kJ/mol (hexagonal, 298 K).", "Measured: formation enthalpy -96.2 kJ/mol (hexagonal, 298 K).", "Measured: volume 8.27 Å³/atom (diffraction).", "Measured: volume 8.14 Å³/atom (diffraction).", "Measured: volume 8.36 Å³/atom (diffraction)."], "structure": {"cell": {"a": 3.017, "c": 3.324}, "sites": [["Mo", "1a", 0, 0, 0], ["B", "2d", "1/3", "2/3", 0.5]], "relaxed_in": "r²SCAN", "before_relaxation": {"source": "a calculated one from the Materials Project", "space_group": "P6/mmm", "cell": {"a": 3.03, "c": 3.349}, "sites": [["Mo", "1a", 0, 0, 0], ["B", "2d", "1/3", "2/3", 0.5]]}}, "notes_on_the_results": {"notes": ["The crystal lies 178 meV per atom above another structure of this formula, one from the Materials Project in space group R-3m. That structure has a formation energy of −0.449 eV per atom and 9.1 Å³ per atom, and is listed with 6 atoms in its primitive cell. On its own mesh of k-points, that structure's gap is zero in r²SCAN. The Materials Project or the COD lists a sample in that space group.", "The relaxed crystal is itself among the listed phases, one from the Materials Project, and the Materials Project or the COD lists a sample in its space group.", "No lower state came from starting with parallel or opposed spins."]}, "run_times": {"relaxation_and_ground_state": ["r²SCAN single point, 9 runs: from 2 s (3 atoms, 1,584 k-points, light settings) to 34 s (6 atoms, 864 k-points, spin-polarised, light settings) on 4 vCPUs, summing to 99 s.", "r²SCAN relaxation, 2 runs (3 atoms): 6 s (1,584 k-points, 5 steps) and 30 s (9,680 k-points, 6 steps) on 4 vCPUs (Intel Xeon).", "r²SCAN single point with band energies (3 atoms, 2,028 k-points, bands at 580 k-points): 2 s on 4 vCPUs (AMD EPYC).", "Together these used 9.1 vCPU-minutes."]}}